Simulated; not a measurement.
{"formula": "Ni3Al", "space_group": "Pm-3m", "property": "the elastic constants, and the bulk, shear and Young's moduli", "method": {"name": "small strains, starting from the crystal as relaxed in PBEsol", "program": "our DFT code", "run_in": "PBEsol", "as_run": ["Our DFT code strained the relaxed crystal, in PBEsol."], "in_general": "The cell is strained slightly along each independent direction, its atoms are relaxed, and the elastic constants are read from the stresses, in the ground state's own method and magnetic order. The moduli are Hill's means for a dense polycrystal at 0 K. They say how a perfect crystal gives at first, and nothing of when it yields or breaks. Our DFT code, VASP or ABINIT gives the forces and stresses, and our own scripts fit the constants to them. Outside our DFT code they also relax the atoms, and they correct VASP's stress for its cutoff."}, "notes": ["Our DFT code strained the relaxed crystal, in PBEsol."], "values": {"bulk_modulus_in_GPa": 205, "shear_modulus_in_GPa": 97, "Young's_modulus_in_GPa": 251}, "structure": {"cell": {"a": 3.519}, "sites": [["Ni", "3c", 0, 0.5, 0.5], ["Al", "1a", 0, 0, 0]], "relaxed_in": "PBEsol", "starting_structure": "a calculated one from the Materials Project"}, "notes_on_the_results": {"notes": ["Elastic constants in GPa (atoms relaxed under strains of about 2%): C₁₁ = 274, C₁₂ = 170, C₄₄ = 147.", "A polycrystal, by Hill's mean: bulk modulus 205 GPa, shear modulus 97.0 GPa, Young's modulus 251 GPa, Poisson's ratio 0.30."]}, "run_times": {"this_calculation": ["Our DFT code, PBEsol relaxation in a fixed cell for the elastic constants, 3 runs (4 atoms, 21×21×21 k-mesh, spin-polarised, 1 step): 10 to 39 s each on 16 vCPUs, summing to 79 s."]}}